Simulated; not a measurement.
{"formula": "AgSn2GeAs4", "space_group": "I-42m", "property": "electric field gradients and quadrupole couplings", "method": {"name": "r²SCAN+rVV10", "program": "dft", "known_error": "In our tests on 74 crystals, 83 quadrupole couplings of various elements lay typically 10% from the measured ones, and within 25% four times in five, though small ones can be far off."}, "notes": ["The gradients are for atoms at rest. Vzz is the tensor's principal value of largest size. A coupling is the size of eQVzz/h, for the isotope's tabulated quadrupole moment Q (Stone, IAEA, INDC(NDS)-0833, 2021).", "Spin–orbit coupling is left out, which can move the gradients at and beside Sn. In our tests it moved some heavy elements' by next to nothing, and Bi's in Bi₂Se₃ by over half."], "caution": "Some of these results are doubtful; see the notes after them.", "structure": {"cell": {"a": 6.105, "c": 11.553}, "sites": [["Ag", "2a", 0, 0, 0], ["Sn", "4d", 0, 0.5, 0.25], ["Ge", "2b", 0, 0, 0.5], ["As", "8i", 0.2416, 0.2416, 0.3861]], "relaxed_in": "r²SCAN+rVV10", "starting_structure": "a calculated one from the Alexandria database"}, "values": {"sites": {"Ag": {"Vzz_1e21_V_per_m2": 4.32, "asymmetry": 0.0}, "Sn": {"Vzz_1e21_V_per_m2": -0.84, "asymmetry": 0.0}, "Ge": {"Vzz_1e21_V_per_m2": 1.0, "asymmetry": 0.0, "isotope": "73Ge", "quadrupole_coupling_size_MHz": 4.72, "highest_NQR_line_MHz": 0.787}, "As": {"Vzz_1e21_V_per_m2": -14.3, "asymmetry": 0.15, "Vzz_axis": "towards a neighbouring Ag", "isotope": "75As", "quadrupole_coupling_size_MHz": 107, "highest_NQR_line_MHz": 53.9}}}, "ground_state": {"method": "r²SCAN+rVV10", "program": "dft", "energy_above_hull_meV_per_atom": 101, "magnetic_order": "none"}, "notes_on_the_results": {"notes": ["Among the atoms of As, Vzz lies along 4 different directions.", "By Löwdin's projections, As's p orbital along the axis of Vzz holds 1.43 electrons, and the two across it 1.10 each on average. These counts move charge from anions to cations, so they compare only between sites with like neighbours, and to about 0.03 electron. In our tests such counts followed large changes of a gradient, but not always those of about 10%.", "At Ag, Sn and Ge, a coarser mesh of k-points may change the gradient by up to a quarter, or by 0.04 × 10²¹ V/m² where it is small."]}, "run_times": {"this_property": ["r²SCAN+rVV10 single point with electric field gradients, 2 runs (8 atoms): 22 s (864 k-points) and 34 s (2,025 k-points) on 16 vCPUs (Intel Xeon).", "r²SCAN+rVV10 single point (8 atoms, 432 k-points): 77 s on 4 vCPUs (Intel Xeon).", "Together these used 20 vCPU-minutes."]}}